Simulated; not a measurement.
{"formula": "V5W5Mo2", "space_group": "C2/m", "property": "plasma frequency and Fermi velocity", "method": {"name": "r²SCAN", "program": "The DFT code and BoltzTraP2 26.3.1", "known_error": "In our tests on 28 metals, its plasma frequencies missed the measured ones by 13% in the median and were mostly too high, most of all in the magnets Fe and FeSn, at 1.7 and 2.6 times the measured."}, "notes": ["BoltzTraP2 interpolated the bands from 14324 irreducible k-points. The sums over the Fermi surface are at 300 K, without spin–orbit coupling. The plasma frequency is Drude's, unscreened. All electrons are taken to have one mean free path λ, which isn't calculated. Correlations that make electrons heavier are left out."], "values": {"plasma_frequency_eV": 6.0, "rms_fermi_velocity_1e5_m_per_s": 5.73, "resistivity_times_mean_free_path_1e-16_ohm_m2": 8.42, "lowest_plasma_frequency_eV": 5.7, "highest_plasma_frequency_eV": 6.18, "resistivity_times_mean_free_path_along_best_axis_1e-16_ohm_m2": 7.89, "resistivity_times_mean_free_path_along_worst_axis_1e-16_ohm_m2": 9.1}, "structure": {"cell": {"a": 9.272, "b": 4.355, "c": 9.295, "beta": 109.64}, "sites": [["V", "2a", 0, 0, 0], ["V", "4i", 0.1665, 0, 0.5002], ["V", "4i", 0.2525, 0, 0.2534], ["W", "2d", 0, 0.5, 0.5], ["W", "4i", 0.3328, 0, 0.9981], ["W", "4i", 0.4142, 0, 0.7474], ["Mo", "4i", 0.0817, 0, 0.7482]], "relaxed_in": "r²SCAN", "starting_structure": "a calculated one from the Alexandria database"}, "ground_state": {"method": "r²SCAN", "program": "dft", "energy_above_hull_meV_per_atom": 10, "magnetic_order": "none"}, "notes_on_the_results": {"notes": ["The plasma frequency is 6.18 eV along b, 6.11 at 12° from the normal to the bc plane and 5.70 at 12° from c, with a root mean square of 6.00. On their own k-mesh, these sums have 0.62 states per eV and atom at the Fermi level.", "The resistivity times λ is 7.89 × 10⁻¹⁶ Ω m² along b, 8.37 at 5° from the normal to the bc plane and 9.10 at 5° from c, with a harmonic mean of 8.42."]}, "run_times": {"this_property": ["r²SCAN single point with band energies, 30 runs (12 atoms, 288 k-points): from 14 s (bands at 134 k-points) to 75 s (bands at 1,102 k-points) on 16 vCPUs, summing to 16 min.", "BoltzTraP2, band interpolation and Boltzmann transport, 4 runs (12 atoms): from 8 s (10 bands, 134 irreducible k-points) to 32 s (11 bands, 2,248 irreducible k-points) on 4 vCPUs (AMD EPYC), summing to 61 s.", "BoltzTraP2, band interpolation and Boltzmann transport, 2 runs (12 atoms, 11 bands): 3.2 min (6,794 irreducible k-points) and 14 min (14,324 irreducible k-points) on 32 vCPUs (AMD EPYC).", "Together these used 14 vCPU-hours."]}}